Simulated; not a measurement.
{"formula": "Sr3Pt7Ag2", "space_group": "R-3m", "property": "electric field gradients and quadrupole couplings", "method": {"name": "r²SCAN", "program": "dft", "known_error": "These runs use's own PAW data, which differ from the ground state's."}, "notes": ["The gradients are for atoms at rest. Vzz is the tensor's principal value of largest size. A coupling is the size of eQVzz/h, for the isotope's tabulated quadrupole moment Q (Stone, IAEA, INDC(NDS)-0833, 2021). A site's number counts its element's sites in the structure's order.", "Spin–orbit coupling is left out, which can move the gradients at and beside Pt. In our tests it moved some heavy elements' by next to nothing, and Bi's in Bi₂Se₃ by over half."], "caution": "Some of these results are doubtful; see the notes after them.", "structure": {"cell": {"a": 5.51, "c": 27.013}, "sites": [["Sr", "3a", 0, 0, 0], ["Sr", "6c", 0, 0, 0.1408], ["Pt", "3b", 0, 0, 0.5], ["Pt", "18h", 0.1655, 0.8345, 0.2487], ["Ag", "6c", 0, 0, 0.3332]], "relaxed_in": "r²SCAN", "starting_structure": "a calculated one from the Alexandria database"}, "values": {"sites": {"Sr1": {"Vzz_1e21_V_per_m2": 3.85, "asymmetry": 0.0, "isotope": "87Sr", "quadrupole_coupling_size_MHz": 28.4, "highest_NQR_line_MHz": 4.73}, "Sr2": {"Vzz_1e21_V_per_m2": 0.15, "asymmetry": 0.0, "isotope": "87Sr", "quadrupole_coupling_size_MHz": 1.08, "highest_NQR_line_MHz": 0.18}, "Pt1": {"Vzz_1e21_V_per_m2": -23.6, "asymmetry": 0.0, "Vzz_axis": "along c"}, "Pt2": {"Vzz_1e21_V_per_m2": -23.4, "asymmetry": 0.54, "Vzz_axis": "at 32° to its shortest bond (to Pt)"}, "Ag": {"Vzz_1e21_V_per_m2": -13.1, "asymmetry": 0.0}}}, "ground_state": {"method": "r²SCAN", "program": "dft", "energy_above_hull_meV_per_atom": 13, "magnetic_order": "none"}, "notes_on_the_results": {"notes": ["By Löwdin's projections in the DFT code, Pt1's d orbitals hold 9.02 electrons, and dxy + dx²−y² − (dxz + dyz)/2 − dz² is +0.18, with z along the axis of Vzz; Pt2's d orbitals hold 9.08 electrons, and dxy + dx²−y² − (dxz + dyz)/2 − dz² is +0.18, with z along the axis of Vzz. These counts move charge from anions to cations, so they compare only between sites with like neighbours, and to about 0.03 electron. A positive imbalance makes Vzz more positive, but uneven p orbitals, which aren't counted, often outweigh it.", "The gradient at Pt1 and Pt2 is what is left of large parts that cancel.", "At Sr1, Sr2 and Ag, a coarser mesh of k-points may change the gradient by up to a quarter, or by 0.04 × 10²¹ V/m² where it is small.", "We haven't compared a gradient at Pt1 and Pt2 with measurement, so the known error doesn't cover it."]}, "run_times": {"this_property": ["r²SCAN single point with electric field gradients (12 atoms, 864 k-points): 2.2 min on 4 vCPUs (Intel Xeon).", "r²SCAN single point with electric field gradients on a coarser k-mesh as a check (12 atoms, 392 k-points): 50 s on 4 vCPUs (Intel Xeon).", "r²SCAN single point (12 atoms, 392 k-points): 32 s on 4 vCPUs (AMD EPYC).", "Together these used 14 vCPU-minutes."]}}